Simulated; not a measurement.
{"formula": "BiO(NO3)", "space_group": "Pcca", "property": "point defect", "of": {"defect": "La on Bi's site"}, "method": {"name": "r²SCAN+rVV10 supercell at one k-point, searched from several starting structures in PBEsol, corrected for its size, and set against HSE06's band edges", "program": "VASP 6.6.1, with our DFT code for the band edges and the permittivity, and pydefect 0.10.1 for the correction"}, "notes": ["Charges from +4 to −2 were calculated, in a supercell of 96 atoms whose images lie 11.3 Å apart. There, at one mean-value k-point, away from Γ, VASP relaxed 23 defect structures with PBEsol, and then, with r²SCAN+rVV10, the best at each charge that the defect held. A relaxation stops, often at its first step in the second functional, once it is predicted to gain under 4 meV more in the first or 8 meV in the second, and that gain is counted. One that runs out of steps may have up to 50 meV left. The size correction (after Kumagai and Oba) uses a static permittivity of 11 to 44 by axis.", "An electron that might trap itself beside it wasn't sought. Only the nearest neighbours are listed, so longer bonds may be left out.", "The remaining notes are on the crystal's structure and ground state.", "Without spin–orbit coupling, a wide gap in r²SCAN+rVV10 of an oxide of Bi is typically within about 10% of the measured edge of absorption.", "With spin–orbit coupling a gap in r²SCAN+rVV10 is usually too narrow, so it needn't be nearer the real one than the gap without."], "caution": "Some of these results are doubtful; see the notes after them.", "structure": {"cell": {"a": 5.63, "b": 9.223, "c": 5.646}, "sites": [["Bi", "4c", 0, 0.1321, 0.25], ["N", "4c", 0, 0.6366, 0.25], ["O", "4c", 0, 0.5067, 0.25], ["O", "4d", 0.25, 0, 0.0141], ["O", "8f", 0.1351, 0.2896, 0.8878]], "relaxed_in": "r²SCAN+rVV10", "starting_structure": "a guess, made by putting other elements into another crystal's structure, and relaxing or resizing it with learned potentials"}, "values": {"stable_charges": null, "transition_levels": null, "formation_energy_with_fermi_level_at_valence_band_top_eV": null, "formation_energy_with_fermi_level_in_mid_gap_eV": null}, "ground_state": {"method": "r²SCAN+rVV10", "program": "our DFT code", "energy_above_hull_meV_per_atom": 0, "magnetic_order": "none"}, "notes_on_the_results": {"notes": ["The band edges are HSE06's, by our DFT code, 4.1 eV apart. Aligned by the mean electrostatic potential, HSE06's valence-band top lies 0.66 eV below r²SCAN+rVV10's, and its conduction-band bottom 0.40 eV above r²SCAN+rVV10's, whose gap is 3.03 eV with the supercell's settings. These values leave out spin–orbit coupling, which narrows the ground state's gap by 0.60 eV. Unless it is said below, a deep level stays put while those edges move, so its depth changes by that edge's shift.", "The defect's levels aren't settled, since at a charge of +3, +1 and −1 a run didn't finish or didn't settle.", "The study goes on without counting those runs of the defect, so none of the numbers below is settled. That leaves no calculated state at a charge of −1, though one there may be stable. It may lie far lower, so any formation energy below may be far too high, and any charge beyond those that were calculated is a guess. As the Fermi level rises through the gap, the defect's charge goes from +1 to 0. (+1/0) lies 0.80 eV above the valence-band top and 3.30 eV below the conduction-band bottom: its hole traps itself on and around one O (one with 1 N neighbour). That comes from the closed shell's own orbital, counted from the band edge, which avoids the self-interaction that spreads such a carrier. This level moves with that edge, so HSE06's shift is no part of its depth. This study doesn't try the perfect crystal, which may trap a hole as deeply by itself.", "At a charge of 0, it has 8 O at 2.42 to 2.54 Å, where Bi had 8 O at 2.29 to 2.63 Å. At a charge of +1 the defect has the trapped hole. 52% of its orbital is on one O, with 43% in all on two more O nearby. The first O's bond to N, of 1.21 Å, lengthens by 0.03 Å.", "Formation energy, not settled: −0.15 eV with the Fermi level in mid-gap (−0.94 eV at the valence-band top and −0.15 eV at the conduction-band bottom), with chemical potentials, counted from the elements at 0 K, of −9.71 eV for La and −3.24 eV for Bi, in equilibrium with N₂ gas at 1000 K and 1 bar, solid Bi₅O₇(NO₃) from the Materials Project and solid LaO(NO₃) (structure by analogy). By these energies the crystal can't form from N₂ and O₂ at 1000 K and 1 bar (−1.03 eV for N and −1.10 eV for O), so the growth that needs the least of those gases is taken, whether or not it is the best. Where the energy is below zero, the defect would form until it had moved the Fermi level.", "At a charge of +1 the defect can capture an electron from the conduction-band bottom, which frees 3.30 eV. Its luminescence isn't settled, since its levels aren't, so these numbers are only for information. The atoms then move, by 3.8 amu^½ Å in mass-weighted distance, and give 0.98 eV to phonons, so the emission peaks at 2.32 eV. Of that relaxation, 0.37 eV is the correction for the cell's size, mostly for the ions' polarisation beyond it. The motion and its forces are only those within the cell. By the forces that set off that motion, the phonons' mean energy is 93 meV, and so the Huang–Rhys factor is 11. That makes the band 0.71 eV wide at half its height in the cold, and 0.73 eV at 300 K. The two states' parabolas cross 1.4 eV up, which is the classical barrier to capture without light. Any error in HSE06's gap passes into these energies.", "At a charge of +3, +1 and −1 at least one starting structure didn't settle, or rearranged the whole cell, and is left out. Where La has a partly filled d or f shell, its levels are less sure, since r²SCAN misplaces such a shell.", "These further numbers aren't settled. A state at a charge of +3 isn't counted, since this method can't put a further, loosely held hole on the same footing as the trapped first one. If it is counted, then by r²SCAN+rVV10's own states, at +4, +3, +2 and 0, without the trapped one, (+3/0) lies 0.50 eV above the valence-band top."], "on_the_method": {"known_error": "This sort of defect wasn't checked systematically, but donors' levels deeper than 0.1 eV were 0.4 eV from measured ones on average, and anion vacancies' 0.6 eV; formation energies were 0.5 eV off for Schottky and Frenkel pairs, nearly all in halides, and a like calculation of neutral oxygen vacancies was 0.8 eV off."}}, "run_times": {"this_property": ["Our DFT code, r²SCAN single point (24 atoms, 36 k-points): 14 s on 4 vCPUs (AMD EPYC).", "Our DFT code, r²SCAN single point (24 atoms, 150 k-points): 9 s on 16 vCPUs (AMD EPYC).", "Our DFT code, r²SCAN single point with band energies, 3 runs (24 atoms, 36 k-points): from 8 s (bands at 50 k-points) to 10 s (bands at 44 k-points) on 16 vCPUs (AMD EPYC), summing to 28 s.", "Our DFT code, HSE06 single point with band energies, 2 runs (24 atoms, 18 k-points): 50 s (bands at 1 k-point) and 61 s (bands at 3 k-points) on 16 vCPUs (Intel Xeon).", "Our DFT code, r²SCAN single point with band energies (24 atoms, 64 k-points, bands at 4 k-points): 25 s on 4 vCPUs (Intel Xeon).", "Our DFT code, r²SCAN DFPT Γ-point phonons, permittivity and Born charges with their ground state (24 atoms, 36 k-points, further k-points of its own for the field's response): 1.8 min on 16 vCPUs (Intel Xeon).", "Our DFT code, r²SCAN DFPT Γ-point phonons with their ground state (24 atoms, 120 k-points): 2.4 min on 16 vCPUs (Intel Xeon).", "pydefect, finite-size charge corrections, 26 runs: 2 to 9 s each on 4 vCPUs, summing to 87 s.", "Its runs, timed or not, include those on the perfect crystal, and any on an element, but not those behind its hull of competing phases."]}}